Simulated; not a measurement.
{"fragment": "PF3", "formula": "PF3", "covered_by": "O*, 6 in the cell, or 6.0 a nm²", "face": "Rh(111)", "about": "Part of a network of reactions for the thermal atomic layer deposition of Rh on itself. The slab was cut from the crystal at rev-vdW-DF2's lattice (a = 3.811 Å), and is 6.6 Å thick, with its lowest 50% of atoms held. In rev-vdW-DF2's tests of this slab with Cl, CO and an adatom, a finer k-mesh than the energies' moved an energy of adsorption by up to 0.01 eV (0.6%), a wider cell (where the site was the same) by 0.04 eV (2.1%), and more held layers by 0.06 eV (3.0%), where the percentages are of those energies' mean size. The clean slab has no moment in rev-vdW-DF2, but r²SCAN+rVV10 has a magnetic state that is 3 meV an atom lower, which isn't used.", "method": "Plane-wave PAW DFT in our DFT code. rev-vdW-DF2 made the structures and vibrations, from starts that learned potentials proposed, and r²SCAN+rVV10, optB88-vdW and RPBE are single points on those structures. optB88-vdW is close kin to rev-vdW-DF2, so their agreement shows little. RPBE has no dispersion, so it binds large fragments too weakly, to the slab and to each other. A star marks what is adsorbed. Energies are electronic, with no zero-point energy unless they say so. PET-MAD ran with D3 dispersion. The slab is Rh64, with its lowest 32 atoms held, in a cell of 1.01 nm² by 22.5 Å, with a dipole correction. Its k-mesh is 2×2 shifted for structures and 3×3 shifted for energies, which are extrapolated from a Gaussian smearing of 0.2 eV. Each energy had a search for lower electronic states. rev-vdW-DF2's also tested for a magnet, and the other methods have spin only where it found one. In a bond or a structure the slab's atoms are marked (s) and the layer's (l), and z is from the slab's highest atom under the layer alone. Atoms count as bonded within 1.22 times the sum of their covalent radii plus 0.1 Å, and hollows of different stacking aren't told apart. Wavenumbers are with the slab held still, so by the reduced mass the stretch of a bond to one of its atoms is too low, by up to about half where that atom is much the lighter. The layer is held still too, so the stretch of a heavy atom's bond to one of its light atoms can be several times too low. The layer's copies are spectators, and whatever the equation names is added to them. Every structure has that same count, which stay whole on the slab but are arranged anew, and its energy is taken against the layer alone, as its own search arranged it, which needn't be the lowest way. What is added can squeeze the spectators into the rest of a small cell, which can cost more than on a wide face at this coverage. Only a metal atom that is added, bare or in a complex, may bond to spectators, and not if one of its ligands is their like. Any other bond to one counts as another species, and so as another step. Whether such a layer would form, or last at a process's temperature, isn't tested here.", "the_layer_alone_in_rev-vdW-DF2": {"copies_by_their_bonds": {"O to 3 Rh": 6}}, "known_errors": ["Against 9 binding energies of H, O and small molecules on Ru, Rh and Ir, derived from measurements, the mean absolute error was 0.33 eV (29% of the mean size) in rev-vdW-DF2, 0.49 (43%) in r²SCAN+rVV10, 0.33 (29%) in optB88-vdW and 0.29 (25%) in RPBE. In rev-vdW-DF2, all of them were too strong. RPBE's error is mostly that of NH₃ and two alkanes, which it binds too weakly or not at all. In rev-vdW-DF2, 7 differences between them of over 0.2 eV (0.61 on average) were 25% off, and 100% had the right sign. So rev-vdW-DF2 missed our pass mark (0.2 eV and 25%, with differences under 50% off and 85% right in sign). Trends between faces are barely tested. No measured case had a halogen, a precursor or a large ligand, or was on Mo or a compound.", "That check is of clean faces. Among spectators only two values were checked, water's binding among O on Ru and CO's barrier to burning among O on Rh (with 0.44 of a layer, against the measured 0.5), and the mean absolute error was 0.18 eV (20% of the mean size) in rev-vdW-DF2, 0.33 (37%) in r²SCAN+rVV10, 0.18 (21%) in optB88-vdW and 0.27 (30%) in RPBE. These are too few for a pass.", "A lower arrangement may exist. A fragment that is no step's reactant has seldom had such a start.", "Of 161 random states and tops on covered faces, a search twice as long from another seed found one lower by over 0.1 eV for 29 (18%), by 1.12 eV at most, and only a higher one for 25. It found one for 1 of the 2 that had none.", "In 14 random cases with no spin in the narrower cells, VASP's r²SCAN+rVV10 gave the saddles' heights over their two ends within 0.008 eV of this program's on average (1.0% of their mean size), and 0.04 eV at worst."], "search": "The learned potential PET-MAD relaxed 56 starts, and then 32 changes to the lowest. Another learned potential relaxed the lowest again. DFT relaxed 3 of the proposed structures.", "reaction": "PF3(g) → PF3*", "its_energy_eV": {"covered": {"rev-vdW-DF2": -1.74, "r²SCAN+rVV10": -2.24, "optB88-vdW": -1.76, "RPBE": -0.97, "range": "1.27 eV, 76% of their mean size (0.50 eV without RPBE)", "signs": "agree"}, "clean": {"rev-vdW-DF2": -1.81, "r²SCAN+rVV10": -2.28, "optB88-vdW": -1.81, "RPBE": -1.2}}, "rise_from_the_clean_face_eV": {"rev-vdW-DF2": 0.07, "r²SCAN+rVV10": 0.04, "optB88-vdW": 0.05, "RPBE": 0.23, "range": "0.19 eV, of values near zero (0.03 eV without RPBE)", "signs": "agree"}, "in_rev-vdW-DF2": {"bonded": "P to 1 Rh", "bonded_on_the_clean_face": "P to 1 Rh", "bonds_to_the_slab_Å": {"P2–Rh(s)": [2.16]}, "own_bonds_Å": {"F1–P2": 1.57, "P2–F3": 1.57, "P2–F4": 1.57}, "bader_charge_e": 0.2, "bader_charges_e": {"F1": -0.78, "P2": 2.55, "F3": -0.79, "F4": -0.79}, "work_function_eV": {"the_layer_alone": 6.18, "with_it": 6.08}, "wavenumbers_cm-1": "48 54 54 187 188 198 354 354 492 835 855 856", "to_the_nearest_spectators_Å": ["P2–O(l) 3.20", "P2–O(l) 3.21", "P2–O(l) 3.25"], "structure_Å": "F1 0.00 0.00 2.94; P2 1.18 0.69 2.18; F3 1.19 2.06 2.93; F4 2.38 0.01 2.93; Rh(s) 1.17 0.67 0.01; O(l) -1.45 2.17 1.13; O(l) 1.16 -2.35 1.13; O(l) 3.86 2.22 1.15"}, "run_times": ["a search for a fragment's layers with the learned potential PET-MAD (84 atoms): 712 s on 16 vCPUs (AMD EPYC).", "anneals by molecular dynamics, and relaxations with a learned potential, and not DFT (70 atoms): 103 s on one shared H100.", "relaxations with a learned potential, and not DFT, 2 runs (70 to 74 atoms): 1 to 2 s each on one shared H100.", "rev-vdW-DF2 relaxation of a slab in our DFT code, 8 runs (70 to 74 atoms): 34 to 120 s each on 16 vCPUs (AMD EPYC, Intel Xeon).", "rev-vdW-DF2 single point on a slab in our DFT code, with a search for lower electronic states, 3 runs (70 to 74 atoms): 15 to 310 s each on 16 vCPUs (AMD EPYC).", "a search for a fragment's poses with the learned potential PET-MAD (68 atoms): 585 s on 16 vCPUs (AMD EPYC).", "a search for a fragment's poses among spectators with the learned potential PET-MAD (74 atoms): 325 s on 16 vCPUs (AMD EPYC).", "r²SCAN+rVV10 single point on a slab in our DFT code, with a search for lower electronic states, 2 runs (70 to 74 atoms): 130 to 150 s each on 16 vCPUs (AMD EPYC).", "optB88-vdW single point on a slab in our DFT code, with a search for lower electronic states, 2 runs (70 to 74 atoms): 65 to 152 s each on 16 vCPUs (Intel Xeon).", "RPBE single point on a slab in our DFT code, with a search for lower electronic states, 2 runs (70 to 74 atoms): 28 to 139 s each on 16 vCPUs (AMD EPYC, Intel Xeon).", "rev-vdW-DF2 force constants of an adsorbate by finite differences in our DFT code (74 atoms): 436 s on 16 vCPUs (Intel Xeon)."]}